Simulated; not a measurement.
{"formula": "Fe2O(BO3)", "space_group": "P2_1/c", "property": "surface energy and band edges", "of": {"face": "(0 0 1)", "terminations": ["half a plane of O, with Fe at 0.59 Å, O at 1.04 Å, OB at 1.20 Å, Fe at 1.75 Å, O at 2.28 Å, O at 2.41 Å, Fe at 2.93 Å, OB at 3.49 Å, O at 3.65 Å, Fe at 4.10 Å, 2 O at 4.72 Å and Fe at 5.35 Å beneath it as cut", "half a plane of O, with Fe at 0.59 Å, O at 1.04 Å, OB at 1.20 Å, Fe at 1.75 Å, O at 2.28 Å, O at 2.41 Å, Fe at 2.93 Å, OB at 3.49 Å, O at 3.65 Å, Fe at 4.10 Å, 2 O at 4.72 Å and Fe at 5.35 Å beneath it as cut"]}, "method": {"name": "r²SCAN+U (U = 2.5 eV on Fe) on a slab", "program": "dft"}, "notes": ["Those differ slightly, which adds to the error of any difference between the runs, and can by itself fail a check.", "The cut leaves half of one plane on each side, and a face that ends in a whole plane can have very different values.", "The cut breaks 27.3 Fe–O (2.01 to 2.25 Å) bonds per nm², for the two new faces together.", "The slab's two sides end in the same planes, but their atoms may lie differently, so its energy and stress are their means, and any pair of numbers has one for each.", "In the slab, the orbitals that have a U started from the crystal's own filling. The free atoms were slightly shaken. The outer ions' other fillings weren't searched, and one may lie lower.", "The slab is bare and stoichiometric. A learned potential (PET-OMat) chose its cut and starting positions, from which r²SCAN+U relaxed it.", "The remaining notes are on the crystal's structure and ground state.", "In our tests on oxides, the gap in r²SCAN with a U missed measured ones by 0.5 eV on average, and was about as often too wide as too narrow.", "r²SCAN+U can choose the wrong magnetic order, or give one to a crystal that really has none.", "With a U, an order of the d orbitals can distort a crystal far more than it really does."], "caution": "Some of these results are doubtful; see the notes after them.", "values": {"mean_surface_energy_J_per_m2": null, "ionisation_energy_eV": null, "electron_affinity_eV": null}, "structure": {"cell": {"a": 3.13, "b": 9.356, "c": 10.026, "beta": 108.17}, "sites": [["Fe", "4e", 0.0502, 0.1027, 0.3118], ["Fe", "4e", 0.3216, 0.6177, 0.5659], ["B", "4e", 0.36, 0.1672, 0.6297], ["O", "4e", 0.1341, 0.5041, 0.3869], ["O", "4e", 0.2413, 0.2432, 0.5041], ["O", "4e", 0.3695, 0.0233, 0.6294], ["O", "4e", 0.4715, 0.2414, 0.7568]], "relaxed_in": "r²SCAN+U (U = 2.5 eV on Fe)", "starting_structure": "a calculated one from the Materials Project", "slab": {"atoms": 112, "thickness_A": 19.1, "surface_cell": {"a": 6.26, "b": 9.36, "gamma": 90.0}}}, "ground_state": {"method": "r²SCAN+U", "program": "dft", "energy_above_hull_meV_per_atom": 25, "magnetic_order": "antiferromagnetic"}, "notes_on_the_results": {"notes": ["The slab, or the cell that it's set against, may not have kept the crystal's state of spins and orbitals. So its figures are unreliable, and none is given as a value.", "The remaining notes are on the crystal's structure and ground state.", "The crystal's relaxation began in space group Pnma with 28 atoms in the primitive cell, and didn't keep that symmetry.", "The crystal lies 25 meV per atom above another structure of this formula, one from the Materials Project in space group P2_1/c too but with its atoms arranged differently.", "In rougher runs, whose k-points may differ, another magnetic order lies only 1.4 meV per Fe above the one that is given, and has a gap in r²SCAN+U that is about 0.6 eV narrower."], "on_the_method": {"known_error": "None applies, since it gives no value."}}, "run_times": {"this_property": ["The learned potential PET-OMat, first guess at the structure, which DFT may not use (56 atoms): 16 s on 4 vCPUs (Intel Xeon).", "The learned potential PET-OMat, screening and relaxations of candidate slabs, 6 runs: from 7 s (at most 96 atoms) to 14 min (at most 200 atoms, 8 faces) on 16 vCPUs, summing to 27 min.", "r²SCAN+U relaxation in a fixed cell, 10 runs (spin-polarised): from 5.9 min (56 atoms, 54 k-points, 6 steps) to 75 min (168 atoms, 12 k-points, cell with vacuum, 14 steps) on 16 vCPUs (Intel Xeon), summing to 5.0 h.", "r²SCAN+U single point, 12 runs (spin-polarised): from 23 s (56 atoms, 60 k-points) to 54 min (168 atoms, 15 k-points, cell with vacuum) on 16 vCPUs, summing to 2.2 h.", "r²SCAN+U single point with band energies, 4 runs (spin-polarised): from 18 s (56 atoms, 16 k-points, bands at 1 k-point) to 21 min (168 atoms, 15 k-points, bands at 17 k-points, cell with vacuum) on 16 vCPUs (Intel Xeon), summing to 36 min.", "r²SCAN+U relaxation in a fixed cell, with its SCF unconverged, 2 runs (112 atoms, 12 k-points, spin-polarised, cell with vacuum): 2.0 to 3.4 h each on 16 vCPUs (Intel Xeon).", "r²SCAN+U relaxation in a fixed cell, out of memory (112 atoms, 12 k-points, spin-polarised, cell with vacuum): 6 s on 32 vCPUs (AMD EPYC).", "HSE06 single point with band energies (56 atoms, 16 k-points, bands at 4 k-points, spin-polarised): 2.1 min on 32 vCPUs (AMD EPYC).", "PBEsol+U single point, 2 runs (56 atoms, 6 k-points, spin-polarised): 12 to 17 s each on 4 vCPUs (AMD EPYC).", "PBEsol+U search for the lowest filling of the orbitals (56 atoms, 6 k-points, spin-polarised, light settings): 2.5 min on 16 vCPUs (AMD EPYC).", "HSE06 single point with band energies (56 atoms, 16 k-points, bands at 4 k-points, spin-polarised): 16 min on 32 vCPUs (AMD EPYC).", "Together these used 228 vCPU-hours.", "These runs were for 6 cuts of its faces together."]}}